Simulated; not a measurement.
{"formula": "PbYCuSe2S", "space_group": "Cmcm", "property": "relaxed structure and formation energy", "method": {"name": "r²SCAN", "program": "dft", "known_error": "On compounds other than oxides and halides in our tests, it missed measured formation enthalpies by 0.06 eV per atom and volumes by 1.6% on average. Its competing phases and elements may have used any of our builds. Put on one zero, their energies agreed within 0.13 meV per atom in nine of ten, but about one magnetic run in fifty ended in another state."}, "notes": ["A learned potential took the relaxation's first steps, and DFT finished it. No distortion of lower symmetry was looked for, except any that an order of spins or orbitals brings, so the crystal may be unstable against one.", "The values with spin–orbit coupling rest on a further run, with no atom moved. All the others leave it out. In our tests on four compounds of Pb, formation energies lay 0.12 eV per atom below measured enthalpies on average without the coupling, and 0.03 below with it.", "The hull is built from a list of measured and predicted phases of these elements, in the same method. Most of those were relaxed by a learned potential and then loosely by DFT, which in a few left the potential's cell as it was.", "In our tests the cohesive energies of 22 transition metals missed by 0.4 eV per atom on average, and a compound carries its elements' errors in proportion.", "Without spin–orbit coupling, which lowers free atoms of Tl, Pb, Bi and Po, the cohesive energy is too high.", "Our list of phases has no other structure of this formula, so none was compared.", "r²SCAN puts Cu's and Ag's filled d levels too high, so such a compound's gap is typically 0.6 to 1.1 eV too narrow, and can close.", "With spin–orbit coupling a gap in r²SCAN is usually too narrow, so it needn't be nearer the real one than the gap without."], "structure": {"cell": {"a": 4.019, "b": 13.428, "c": 10.286}, "sites": [["Pb", "4c", 0, 0.2564, 0.25], ["Y", "4a", 0, 0, 0], ["Cu", "4c", 0, 0.5255, 0.25], ["Se", "8f", 0, 0.3576, 0.5664], ["S", "4c", 0, 0.9294, 0.25]], "relaxed_in": "r²SCAN", "before_relaxation": {"source": "a calculated one from the Open Quantum Materials Database", "space_group": "Cmcm", "cell": {"a": 4.022, "b": 13.497, "c": 10.286}, "sites": [["Pb", "4c", 0, 0.2554, 0.25], ["Y", "4a", 0, 0, 0], ["Cu", "4c", 0, 0.5272, 0.25], ["Se", "8f", 0, 0.3564, 0.5641], ["S", "4c", 0, 0.9297, 0.25]]}}, "values": {"formation_energy_eV_per_atom": -1.23, "energy_above_hull_meV_per_atom": 12, "cohesive_energy_eV_per_atom": 4.37, "band_gap_eV": 1.8, "gap_is_direct": false, "least_direct_gap_eV": 1.83, "density_g_per_cm3": 6.58, "volume_Å3_per_atom": 23.13, "magnetic_order": "none", "formation_energy_with_spin_orbit_eV_per_atom": -1.186, "band_gap_with_spin_orbit_eV": 1.38, "least_direct_gap_with_spin_orbit_eV": 1.61, "dimensions_of_bonding": 3, "is_polar": false, "nearest_neighbours_Å": {"Cu–S": 2.39, "Cu–Se": 2.46, "Y–S": 2.74, "Pb–S": 3.07}, "neighbours": {"Pb": "2 S at 3.07 Å and 6 Se (4 at 3.15 and 2 at 3.53 Å)", "Y": "2 S at 2.74 Å, 4 Se at 2.86 Å and 4 Cu at 3.28 Å [YS₂Se₄ octahedron]", "Cu": "2 S at 2.39 Å, 2 Se at 2.46 Å and 4 Y at 3.28 Å [CuS₂Se₂ tetrahedron, angles 101 to 115°]", "Se": "1 Cu at 2.46 Å, 2 Y at 2.86 Å and 3 Pb (2 at 3.15 and 1 at 3.53 Å)", "S": "2 Cu at 2.39 Å (115° apart), 2 Y at 2.74 Å and 2 Pb at 3.07 Å"}, "shortest_distances_of_other_pairs_Å": {"Pb–Cu": 3.61}, "lowest_mixture_of_other_formulas": [{"formula": "PbYCuSe3", "space_group": "Pnma", "share_of_atoms": 0.333, "formation_energy_eV_per_atom": -1.188, "structure_is_by_analogy": true}, {"formula": "Y2S3", "space_group": "Ia-3", "share_of_atoms": 0.278, "formation_energy_eV_per_atom": -2.408, "structure_is_by_analogy": true}, {"formula": "PbSe", "space_group": "Fm-3m", "share_of_atoms": 0.222, "formation_energy_eV_per_atom": -0.676, "structure_is_from": "the Materials Project"}, {"formula": "Cu3Se2", "space_group": "P-42_1m", "share_of_atoms": 0.139, "formation_energy_eV_per_atom": -0.191, "structure_is_from": "the Materials Project"}, {"formula": "Cu", "share_of_atoms": 0.028}], "energy_above_that_mixture_meV_per_atom": 12}, "notes_on_the_results": {"notes": ["Through its 6 Se and 2 S, Pb shares faces with 2 Pb, edges with 4 Pb, 6 Y and 3 Cu, and corners with 4 Y and 4 Cu. Through its 4 Se and 2 S, Y shares edges with 6 Pb, 2 Y and 4 Cu, and corners with 4 Pb and 2 Y (Y–S–Y 140°). Through its 2 Se and 2 S, Cu shares edges with 3 Pb and 4 Y, and corners with 4 Pb and 2 Cu (Cu–S–Cu 115°).", "The formation energy is relative to fcc Pb, hcp Y (ferromagnetic in r²SCAN, unlike the real metal; the moments lower that metal by about 40 meV per Y atom), fcc Cu, trigonal Se and orthorhombic S₈.", "The Y₂S₃ in the mixture lies 9 meV per atom below a measured form, which is in space group P2_1/m (COD 4030479).", "No moments survive from a start with parallel spins.", "The band gap is indirect, from Γ to the zone-boundary point k = (0, 1, 0). The least direct gap lies at the zone-boundary point k = (0, 1, 0). Here k is in the reciprocal axes of the conventional cell."]}, "run_times": {"relaxation_and_ground_state": ["The learned potential PET-MAD, first guess at the structure, which DFT may not use (12 atoms): 12 s on 4 vCPUs (AMD EPYC).", "r²SCAN single point, 2 runs (12 atoms): 14 s (24 k-points) and 39 s (48 k-points, spin-polarised) on 4 vCPUs (Intel Xeon).", "r²SCAN relaxation (12 atoms, 48 k-points, 7 steps): 44 s on 4 vCPUs (Intel Xeon).", "r²SCAN relaxation (12 atoms, 144 k-points, 2 steps): 8 s on 16 vCPUs (Intel Xeon).", "r²SCAN single point with band energies (12 atoms, 48 k-points, bands at 66 k-points): 22 s on 16 vCPUs (Intel Xeon).", "r²SCAN single point with band energies (12 atoms, 48 k-points, bands at 42 k-points): 38 s on 4 vCPUs (Intel Xeon).", "r²SCAN+SOC single point with band energies, 2 runs (12 atoms, 24 k-points): 14 s (bands at 9 k-points) and 23 s (with a search for the band edges over many further k-points) on 16 vCPUs (Intel Xeon).", "Together these used 28 vCPU-minutes."]}}